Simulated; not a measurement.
{"formula": "Pd5AlGe", "space_group": "P4/mmm", "property": "Bader charges", "method": {"name": "r²SCAN, with Bader's analysis of the density", "program": "our DFT code", "known_error": "In our tests on over 100 crystals, our DFT code's and VASP's mean charges of an element differed by 0.01 e in the median, and by about 0.3 e at most, in perchlorates, where our DFT code's match a calculation with all the electrons."}, "notes": ["A Bader charge is not an oxidation state: in a salt it's usually smaller, and in an alloy it also counts how the atoms share the space.", "Our own script averages the atoms' charges, and gives any maximum of the density on a bond between two like atoms of a non-metal or metalloid to those atoms.", "Electrons between the atoms, as in an electride, count as an atom's unless the density has a maximum there."], "values": {"mean_charges_e": {"Pd": -0.45, "Al": 1.74, "Ge": 0.5}, "mean_basin_volumes_Å3": {"Pd": 17.4, "Al": 7.4, "Ge": 12.7}}, "structure": {"cell": {"a": 3.968, "c": 6.791}, "sites": [["Pd", "1a", 0, 0, 0], ["Pd", "4i", 0, 0.5, 0.2769], ["Al", "1c", 0.5, 0.5, 0], ["Ge", "1b", 0, 0, 0.5]], "relaxed_in": "r²SCAN", "starting_structure": "a calculated one from the Alexandria database"}, "ground_state": {"method": "r²SCAN", "program": "our DFT code", "energy_above_hull_meV_per_atom": 17, "magnetic_order": "none"}, "run_times": {"this_property": ["Our DFT code, r²SCAN single point with Bader charges (7 atoms, 810 k-points): 16 s on 4 vCPUs (AMD EPYC)."]}}